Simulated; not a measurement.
{"formula": "C5H4O3N2", "space_group": "Cmc2_1", "property": "band gap under pressure", "method": {"name": "r²SCAN+rVV10, from cells of slightly less and more volume with the shape and atoms relaxed, at 0 K", "program": "dft", "known_error": "In our tests of r²SCAN on nine mostly stiff crystals without moments, the gap's dE/d ln V was on average 1.0 eV from the measured one and its dE/dP 7 meV per GPa, though a soft crystal's error per GPa can be many times that."}, "notes": ["Its molecules, chains or layers are only weakly bound to one another, so the modulus, and any slope per GPa, is rough.", "The remaining notes are on the crystal's structure and ground state.", "In a crystal of molecules, the gap in r²SCAN+rVV10 was typically 35 to 45% narrower than by G₀W₀ in our tests."], "caution": "Some of these results are doubtful; see the notes after them.", "structure": {"cell": {"a": 5.944, "b": 6.685, "c": 12.71}, "sites": [["C", "4a", 0, 0.0682, 0], ["C", "4a", 0, 0.1122, 0.1864], ["C", "4a", 0, 0.3178, 0.1784], ["C", "4a", 0, 0.4073, 0.0742], ["C", "4a", 0, 0.432, 0.2747], ["H", "4a", 0, 0.039, 0.2627], ["H", "4a", 0, 0.1607, 0.6086], ["H", "4a", 0, 0.3248, 0.9156], ["H", "4a", 0, 0.3413, 0.3472], ["O", "4a", 0, 0.0408, 0.4234], ["O", "4a", 0, 0.3837, 0.7804], ["O", "4a", 0, 0.4127, 0.5537], ["N", "4a", 0, 0.0069, 0.6022], ["N", "4a", 0, 0.2718, 0.9924]], "relaxed_in": "r²SCAN+rVV10", "starting_structure": "a measured one from the Crystallography Open Database"}, "values": {"gap_slope_with_pressure_meV_per_GPa": -11.0, "gap_slope_with_log_volume_eV": 0.22, "least_direct_gap_slope_with_log_volume_eV": 0.7, "hydrostatic_bulk_modulus_GPa": 20.4}, "ground_state": {"method": "r²SCAN+rVV10", "program": "dft", "energy_above_hull_meV_per_atom": 159, "band_gap_eV": 3.17, "magnetic_order": "none"}, "notes_on_the_results": {"notes": ["With 2% less and more volume (steps of 0.02 in ln V), and the shape and atoms relaxed, the pressure changes by +0.44 and −0.38 GPa, which is a bulk modulus of 20.4 GPa. Each 1% of volume changes a by 0.65%, b by 0.15% and c by 0.20%.", "The r²SCAN+rVV10 gap changes by −4 meV when squeezed and by +5 meV when stretched, so dE/d ln V is 0.22 eV and dE/dP is −11.0 meV per GPa.", "The least direct gap changes by −14 meV when squeezed and by +14 meV when stretched, so its dE/d ln V is 0.70 eV and its dE/dP is −34.4 meV per GPa.", "In this method a strain lowers the structure's energy, so it is mechanically unstable, and these results are for it with its symmetry kept.", "A slope of under 1 eV in the volume is within the method's error, so even its sign is unsure.", "The remaining notes are on the crystal's structure and ground state.", "Its volume ends 7% smaller than in the measured structure from which it began. The calculation leaves out thermal and zero-point expansion."]}, "run_times": {"this_property": ["r²SCAN+rVV10 relaxation in a fixed cell, 6 runs (28 atoms, 216 k-points): from 18 s (1 step) to 57 s (7 steps) on 16 vCPUs (Intel Xeon), summing to 3.0 min.", "r²SCAN+rVV10 single point with band energies, 3 runs (28 atoms, bands at 42 k-points): from 9 s (48 k-points) to 13 s (32 k-points) on 16 vCPUs (Intel Xeon), summing to 32 s.", "Together these used 57 vCPU-minutes."]}}